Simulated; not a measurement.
{"material": "amorphous AlN", "defect": "interstitial Al", "method": "These results are calculated by density functional theory, in the hybrid HSE06 unless a key names another functional. The film is modelled by 6 periodic cells, with no surface, which were chosen from 12 for a low energy and a wide gap. First the learned potential PET-MAD-S 1.6 quenched them from the melt at about 100 K/ps, with springs to keep hot anions from pairing. r²SCAN then aged each by keeping whichever of over 100 local disturbances lowered it, and r²SCAN+rVV10 relaxed it to zero stress. Plain r²SCAN then relaxed its atoms once more. Each site is a random hollow of a cell. The film only relaxes about the defect, and isn't melted or annealed with it. The search can move the defect by a bond or more, and to another place at each charge. Our plane-wave PAW DFT code relaxed each charge at fixed volume and spin, first in r²SCAN (500 eV) from distorted starts and from the neighbouring charges' structures, and then in HSE06 (450 eV) from the best of those, at the k-point (¼, ¼, ¼), with Γ too for the band edges. Spin–orbit coupling and zero-point motion are left out. Charged cells have Kumagai and Oba's correction, and vertical levels that of Gake et al., both in our own code, with the film's dielectric constants from perturbation theory in r²SCAN, at Γ in one to three of its cells.", "known_error": "In our tests, mostly on vacancies, H and main-group guests in oxides and nitrides, a site's thermodynamic level in HSE06 moved by 0.05 eV in VASP at the same structures (root mean square), by 0.2 in a cell four times as large, and by 0.2 with 60% more starts, which moved a mean of six sites by 0.1. Most hardly moved, and a few by 1 eV or more. Those starts moved HSE06's vertical levels by 0.4 eV, and formation energies in both HSE06 and r²SCAN by 0.2, apart from two sites in Si₃N₄. Where we compared them, HSE06's gaps of such cells lay from about 1.5 eV under measured ones (SiO₂ and AlN) to about 1 over (Nb₂O₅), so whether a level near an edge is in a real film's gap isn't settled.", "check_against_measurements": "We found no measured level of an identified defect in an amorphous nitride. In HSE06, eleven vertical levels in amorphous oxides were 0.9 eV from measured absorption, photoemission and detrapping energies (root mean square), which misses our bar of 0.6, though an absorption also has the attraction that these leave out. The error in a change was 1.2 eV, against 2.1 for predicting none. HSE06's thermodynamic levels in two silicate glasses failed against redox potentials in melts: under 80% of pairs were in order, and changes were worse than predicting none. A melt compensates each charge and these cells don't, and the errors follow the defect's charge, by about 1 eV for each unit.", "definitions": "A level is the Fermi level at which two relaxed charges are equal in energy, whatever barrier lies between them. A vertical level keeps the atoms of its first charge, and has no attraction between electron and hole. Each method's edges are its own highest filled and lowest empty levels of the same cell with nothing added. They can be tail states, and they and the film's own traps can lie on the miscoordinated atoms that a fast quench leaves. U is the level at which a charge gains an electron less that at which it loses one. It is given only at sites where every carrier is on or beside the defect, so its mean needn't be the difference of the mean levels. A carrier counts as spread if under about half of it lies in a sphere of 15 atoms' volume. So small a cell can't hold a shallow, hydrogen-like state. A state with no unpaired electron is spin-restricted. Each method has its own state of each charge, which is the lowest that it found, except that one with a spread carrier has to be 0.7 eV lower to count, and one with a carrier trapped elsewhere 0.5 eV. Charges that weren't tried can be lower, as the film itself can trap further carriers. A bond is any contact within 0.45 Å of the covalent radii's sum that no third atom bridges at over 80°. Formation energies have the Fermi level at the method's own valence edge, and exchange atoms with fcc Al. They leave out what the glass itself gained, where undoing the defect shows a gain. An atom's spin or share is that in its Voronoi cell.", "charges_tried": ["+3", "+2", "+1"], "site": "3 of 6", "place_angstrom": [3.09, 2.63, 3.12], "the_host_cells_atoms_by_number_of_bonds_in_r2scan": {"Al": {"4": 52, "5": 2}, "N": {"3": 3, "4": 48, "5": 3}}, "structure_before_relaxing_made_from_the_r2scan_host": {"lattice_angstrom": [[10.705, 0.008, -0.05], [0.007, 10.596, -0.036], [-0.052, -0.034, 10.426]], "positions_angstrom": {"Al1": [0.18, 5.6, 6.19], "Al2": [9.74, 8.95, 0.03], "Al3": [0.81, 7.41, 4.49], "Al4": [8.64, 6.79, 5.51], "Al5": [7.85, 10.58, 8.71], "Al6": [9.98, 5.23, 3.28], "Al7": [3.62, 3.82, 0.92], "Al8": [7.0, 4.4, 2.62], "Al9": [1.84, 9.58, 0.05], "Al10": [10.07, 8.92, 7.12], "Al11": [5.59, 8.86, 8.34], "Al12": [6.46, 2.64, 7.84], "Al13": [5.96, 7.33, 3.9], "Al14": [3.19, 8.7, 2.7], "Al15": [0.47, 6.68, 9.17], "Al16": [4.3, 9.15, 5.43], "Al17": [2.91, 1.41, 4.51], "Al18": [7.41, 5.04, 7.98], "Al19": [2.12, 4.31, 3.84], "Al20": [-0.01, 2.29, 3.28], "Al21": [10.33, 1.39, 9.77], "Al22": [5.8, 7.03, 6.64], "Al23": [6.03, 1.78, 0.34], "Al24": [1.86, 9.56, 5.66], "Al25": [9.73, 3.55, 8.34], "Al26": [4.44, 5.4, 8.62], "Al27": [6.27, 4.8, 10.29], "Al28": [8.94, 8.24, 2.96], "Al29": [2.64, 1.92, 9.81], "Al30": [7.32, 9.58, 5.58], "Al31": [3.19, 8.3, 8.06], "Al32": [1.85, 4.06, 8.41], "Al33": [8.57, 0.94, 3.85], "Al34": [0.53, 4.23, 0.77], "Al35": [9.81, 0.95, 6.47], "Al36": [3.13, 6.24, 6.01], "Al37": [1.28, 0.94, 7.89], "Al38": [5.68, 10.45, 3.06], "Al39": [5.76, 1.91, 4.73], "Al40": [8.4, 3.54, 5.39], "Al41": [3.64, 7.24, 0.07], "Al42": [3.62, 3.23, 6.63], "Al43": [4.62, 9.96, 0.2], "Al44": [8.93, 6.2, 0.75], "Al45": [4.25, 5.97, 2.02], "Al46": [0.58, 10.03, 2.76], "Al47": [4.13, 0.78, 7.37], "Al48": [8.62, 3.26, 1.11], "Al49": [0.91, 7.22, 1.64], "Al50": [5.06, 4.71, 4.13], "Al51": [3.23, 1.11, 2.06], "Al52": [6.83, 8.67, 0.51], "Al53": [8.11, 7.39, 8.66], "Al54": [8.48, 0.32, 1.46], "N55": [9.85, 3.17, 10.23], "N56": [0.58, 10.27, 6.71], "N57": [6.72, 3.4, 0.99], "N58": [0.59, 3.99, 2.74], "N59": [9.0, 1.91, 2.27], "N60": [4.45, 5.41, 0.15], "N61": [7.79, 5.81, 9.69], "N62": [6.46, 10.6, 1.27], "N63": [7.19, 8.9, 9.14], "N64": [4.9, 6.19, 5.27], "N65": [6.61, 1.32, 9.07], "N66": [4.46, 1.24, 3.45], "N67": [10.4, 7.02, 3.04], "N68": [0.54, 9.0, 1.15], "N69": [2.75, 3.11, 5.08], "N70": [5.2, 2.13, 6.54], "N71": [2.11, 7.81, 9.44], "N72": [4.82, 8.82, 3.64], "N73": [5.82, 8.92, 6.45], "N74": [8.43, 8.01, 1.15], "N75": [1.66, 8.97, 3.89], "N76": [5.11, 8.23, 0.43], "N77": [7.69, 7.96, 4.39], "N78": [6.9, 0.4, 4.43], "N79": [9.37, 5.09, 5.05], "N80": [5.91, 5.89, 2.78], "N81": [3.18, 10.01, 1.32], "N82": [4.1, 2.0, 0.57], "N83": [2.02, 3.67, 10.25], "N84": [10.42, 1.91, 7.93], "N85": [4.74, 7.16, 8.19], "N86": [9.12, 0.07, 10.19], "N87": [3.3, 0.11, 5.81], "N88": [2.81, 7.11, 1.82], "N89": [0.28, 5.02, 7.99], "N90": [6.64, 3.56, 4.31], "N91": [1.51, 1.14, 3.07], "N92": [8.14, 3.51, 7.27], "N93": [2.87, 8.1, 6.28], "N94": [10.35, 7.49, 5.97], "N95": [7.57, 6.6, 7.03], "N96": [9.39, 10.05, 2.99], "N97": [3.17, 4.89, 7.42], "N98": [8.66, 4.9, 2.04], "N99": [3.66, 4.38, 2.74], "N100": [1.35, 0.59, 9.76], "N101": [5.85, 4.27, 8.54], "N102": [9.58, 2.03, 4.94], "N103": [4.12, 9.98, 8.68], "N104": [2.76, 2.12, 7.95], "N105": [9.89, 8.01, 8.79], "N106": [0.11, 6.04, 0.43], "N107": [8.57, 10.18, 6.89], "N108": [1.65, 5.79, 4.98], "Al109": [3.09, 2.63, 3.12]}}, "gap_in_hse06_ev": 3.42, "gap_in_r2scan_ev": 2.65, "levels": [{"charges": "+3/+2", "above_valence_edge_in_hse06_ev": 1.29, "below_conduction_edge_in_hse06_ev": 2.14, "above_valence_edge_in_r2scan_ev": 0.58}, {"charges": "+2/+1", "above_valence_edge_in_hse06_ev": 0.85, "below_conduction_edge_in_hse06_ev": 2.57, "above_valence_edge_in_r2scan_ev": 0.34}, {"charges": "+3/+1", "above_valence_edge_in_hse06_ev": 1.07, "below_conduction_edge_in_hse06_ev": 2.36, "above_valence_edge_in_r2scan_ev": 0.46}], "vertical_levels": [{"from_charge": "+2", "to_charge": "+3", "above_valence_edge_in_hse06_ev": -0.76, "below_conduction_edge_in_hse06_ev": 4.19, "notes_on_hse06": ["Here it lies within the valence band."]}, {"from_charge": "+2", "to_charge": "+1", "above_valence_edge_in_hse06_ev": 1.84, "below_conduction_edge_in_hse06_ev": 1.58}, {"from_charge": "+1", "to_charge": "+2", "above_valence_edge_in_hse06_ev": -0.07, "below_conduction_edge_in_hse06_ev": 3.5, "notes_on_hse06": ["Here it lies within the valence band."]}], "u_by_charge_in_hse06_ev": {"+2": -0.43}, "states_in_hse06": [{"charge": "+3", "unpaired_electrons": 0, "lowest_of_the_charges_tried_at_fermi_levels": "below 1.07 eV", "formation_energy_in_r2scan_ev": -1.81, "correction_included_in_hse06_ev": 2.12, "bonds_of_the_added_Al": "N at 1.78, N at 1.82, N at 1.92, N at 1.93 Å", "Al_atoms_that_moved_over_1.2_angstrom_and_may_have_moved_the_defect": 1, "unpaired_electrons_tried_in_either_method": [0, 2], "starts": {"HSE06": 1, "r²SCAN": 13}, "largest_force_ev_per_angstrom": 0.01, "relaxed_positions_of_atoms_that_moved_over_0.15_angstrom": {"Al7": [3.58, 3.85, 0.67], "Al8": [6.86, 4.38, 2.5], "Al13": [5.97, 7.52, 3.83], "Al17": [2.78, 1.28, 4.49], "Al22": [5.86, 7.19, 6.73], "Al39": [5.86, 1.78, 4.93], "Al40": [8.95, 3.48, 5.68], "Al50": [5.57, 5.1, 4.5], "Al51": [3.08, 1.06, 1.94], "N64": [4.93, 6.45, 5.36], "N69": [2.99, 3.12, 4.84], "N90": [6.1, 3.45, 4.06], "N99": [3.45, 4.28, 2.47], "Al109": [4.31, 3.07, 3.45]}}, {"charge": "+2", "unpaired_electrons": 1, "carriers": "on or beside the defect", "formation_energy_in_r2scan_ev": -1.23, "correction_included_in_hse06_ev": 1.11, "bonds_of_the_added_Al": "N at 1.77, N at 1.83, N at 1.87, Al at 2.56, Al at 2.62 Å", "Al_atoms_that_moved_over_1.2_angstrom_and_may_have_moved_the_defect": 1, "atoms_with_most_spin": [{"atom": "Al50", "spin": 0.26, "from_the_added_atom_angstrom": 2.6, "bonds": "N at 1.79, N at 1.87, N at 1.92, Al at 2.56 Å"}, {"atom": "Al109", "spin": 0.25}, {"atom": "N90", "spin": 0.13, "from_the_added_atom_angstrom": 3.0, "bonds": "Al at 1.87, Al at 1.93, Al at 1.97, Al at 1.98 Å"}], "unpaired_electrons_tried_in_either_method": [1], "starts": {"HSE06": 1, "r²SCAN": 13}, "largest_force_ev_per_angstrom": 0.015, "relaxed_positions_of_atoms_that_moved_over_0.15_angstrom": {"Al7": [3.55, 3.82, 0.68], "Al17": [2.71, 1.22, 4.51], "Al19": [1.9, 4.38, 3.8], "Al22": [5.87, 7.17, 6.74], "Al39": [5.99, 1.91, 4.91], "Al40": [8.58, 3.52, 5.45], "Al45": [4.18, 5.81, 2.12], "Al50": [5.64, 4.89, 4.63], "Al51": [3.1, 1.09, 1.95], "N64": [4.99, 6.38, 5.38], "N69": [2.71, 3.04, 4.91], "N80": [5.82, 5.78, 2.94], "N83": [1.96, 3.63, 10.12], "N90": [6.9, 3.53, 4.4], "N99": [3.3, 4.24, 2.46], "Al109": [4.07, 3.14, 3.62]}}, {"charge": "+1", "unpaired_electrons": 0, "carriers": "on or beside the defect", "lowest_of_the_charges_tried_at_fermi_levels": "above 1.07 eV", "formation_energy_in_r2scan_ev": -0.9, "correction_included_in_hse06_ev": 0.37, "bonds_of_the_added_Al": "N at 1.80, N at 1.86, N at 1.90, Al at 2.45, Al at 2.58 Å", "Al_atoms_that_moved_over_1.2_angstrom_and_may_have_moved_the_defect": 1, "unpaired_electrons_tried_in_either_method": [0, 2], "starts": {"HSE06": 1, "r²SCAN": 29}, "largest_force_ev_per_angstrom": 0.012, "relaxed_positions_of_atoms_that_moved_over_0.15_angstrom": {"Al7": [3.54, 3.8, 0.68], "Al11": [5.54, 8.84, 8.54], "Al17": [2.66, 1.19, 4.47], "Al19": [1.86, 4.35, 3.8], "Al22": [5.88, 7.19, 6.74], "Al39": [6.01, 2.03, 4.9], "Al40": [8.61, 3.54, 5.45], "Al42": [3.6, 3.18, 6.46], "Al45": [4.14, 5.77, 2.13], "Al50": [5.57, 4.81, 4.65], "Al51": [3.08, 1.1, 1.94], "N58": [0.42, 3.97, 2.7], "N64": [5.02, 6.39, 5.36], "N66": [4.34, 1.35, 3.39], "N69": [2.56, 2.97, 4.91], "N73": [5.8, 9.05, 6.55], "N76": [5.13, 8.33, 0.26], "N80": [5.8, 5.78, 2.93], "N83": [1.96, 3.61, 10.1], "N90": [7.01, 3.58, 4.42], "N99": [3.24, 4.2, 2.45], "Al109": [4.02, 3.16, 3.7]}}]}